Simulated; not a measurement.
{"formula": "Cd2ZnSe3", "space_group": "Imm2", "property": "point defect", "of": {"defect": "Fe on Zn's site"}, "method": {"name": "r²SCAN+rVV10 supercell at one k-point, searched from several starting structures in PBEsol, corrected for its size, and set against HSE06's band edges", "program": "VASP 6.6.1, with our DFT code for the band edges and the permittivity, and pydefect 0.10.1 for the correction", "known_error": "Twenty-nine levels of Ti to Cu, nearly all in tetrahedral semiconductors, were 0.2 eV from measured ones on average, but both in gaps of over 3.5 eV were 0.8 too high; formation energies were 0.5 eV off for Schottky and Frenkel pairs, nearly all in halides, and a like calculation of neutral oxygen vacancies was 0.8 eV off."}, "notes": ["Charges from +4 to −2 were calculated, in a supercell of 48 atoms whose images lie 10.3 Å apart. There, at one mean-value k-point, away from Γ, VASP relaxed 35 defect structures with PBEsol, and then, with r²SCAN+rVV10, the best at each charge that the defect held. A relaxation stops, often at its first step in the second functional, once it is predicted to gain under 4 meV more in the first or 8 meV in the second, and that gain is counted. One that runs out of steps may have up to 50 meV left. The size correction (after Kumagai and Oba) uses a static permittivity of 9.7 to 9.9 by axis.", "Where Fe has a partly filled d or f shell, its levels are less sure, since r²SCAN misplaces such a shell.", "An electron that might trap itself beside it wasn't sought. Only the nearest neighbours are listed, so longer bonds may be left out.", "The remaining notes are on the crystal's structure and ground state.", "The gap in r²SCAN+rVV10 is typically 20 to 30% too narrow, by our tests."], "caution": "Some of these results are doubtful; see the notes after them.", "structure": {"cell": {"a": 4.179, "b": 12.61, "c": 5.976}, "sites": [["Cd", "4d", 0, 0.3367, 0], ["Zn", "2a", 0, 0, 0.0014], ["Se", "2b", 0, 0.5, 0.7237], ["Se", "4d", 0, 0.1586, 0.7676]], "relaxed_in": "r²SCAN+rVV10", "starting_structure": "a calculated one from the Alexandria database"}, "values": {"host_band_gap_eV": 1.71, "stable_charges": [1, 0], "transition_levels": [{"charges": "+1/0", "above_valence_band_eV": 0.76, "below_conduction_band_eV": 0.95}], "formation_energy_with_fermi_level_at_valence_band_top_eV": {"+1": -0.39, "0": 0.36, "-1": 2.63}, "formation_energy_with_fermi_level_in_mid_gap_eV": 0.36, "growth_for_these_energies": {"favours_the_defect": "most", "chemical_potentials_from_elements_at_0_K_eV": {"Fe": 0.0, "Zn": -0.89}, "in_equilibrium_with": ["the phases into which the crystal would decompose, in its place", "solid ZnSe from the Materials Project", "solid FeSe from the Materials Project"]}, "unpaired_electrons": {"+1": 5, "0": 4}, "capture_of_a_carrier": {"charge_before": 1, "captures": "electron", "zero_phonon_line_eV": 0.95, "relaxation_energy_eV": 0.21, "mean_phonon_energy_meV": 23, "huang_rhys_factor": 9.4, "classical_barrier_to_nonradiative_capture_eV": 0.65, "emission_peak_if_radiative_eV": 0.74, "emission_width_at_300_K_eV": 0.25}}, "ground_state": {"method": "r²SCAN+rVV10", "program": "our DFT code", "energy_above_hull_meV_per_atom": 8, "magnetic_order": "none"}, "notes_on_the_results": {"notes": ["Aligned by the mean electrostatic potential, HSE06's valence-band top lies 0.29 eV below r²SCAN+rVV10's, and its conduction-band bottom 0.25 eV above r²SCAN+rVV10's, whose gap is 1.17 eV with the supercell's settings. Unless it is said below, a deep level stays put while those edges move, so its depth changes by that edge's shift.", "At a charge of 0, with four unpaired electrons and 94% of the atoms' spin on one Fe, it has 4 Se at 2.45 to 2.48 Å, where Zn had 4 Se at 2.44 to 2.48 Å. At a charge of +1, with five unpaired electrons and 84% of the atoms' spin on one Fe, it has 4 Se at 2.40 to 2.44 Å, where Zn had 4 Se at 2.44 to 2.48 Å.", "These energies put the crystal 8 meV per atom above its competing phases of other formulas, which is within the functional's error, so it is taken as level with them, which narrows the chemical potentials' range or fixes them.", "At a charge of +1 the defect can capture an electron from the conduction-band bottom, which frees 0.95 eV. The atoms then move, by 1.8 amu^½ Å in mass-weighted distance, and give 0.21 eV to phonons, so the emission peaks at 0.74 eV. Of that relaxation, 0.09 eV is the correction for the cell's size, mostly for the ions' polarisation beyond it. The motion and its forces are only those within the cell. By the forces that set off that motion, the phonons' mean energy is 23 meV, and so the Huang–Rhys factor is 9.4. That makes the band 0.16 eV wide at half its height in the cold, and 0.25 eV at 300 K. The two states' parabolas cross 0.65 eV up, which is the classical barrier to capture without light. Any error in HSE06's gap passes into these energies. Stiff modes rule the phonons' mean energy, so the Huang–Rhys factor is a lower bound. This isn't the light of a transition within Fe's own d or f shells, which wasn't calculated. In our tests in GaN, this method's emission peaks were 0.15 to 0.9 eV too low.", "With the Fermi level at the valence-band top, the formation energy is 1.44 eV at a charge of +2. By these runs that charge is never stable, and in a larger cell the defect may not keep it.", "With the Fermi level less than 0.39 eV above the valence-band top its energy is below zero, so it would form until it had pushed the Fermi level back."]}, "run_times": {"this_property": ["Our DFT code, r²SCAN single point, 2 runs (6 atoms): 7 s (64 k-points) and 7 s (243 k-points) on 4 vCPUs.", "Our DFT code, r²SCAN single point with band energies (6 atoms, 64 k-points, bands at 78 k-points): 6 s on 16 vCPUs (AMD EPYC).", "Our DFT code, r²SCAN single point with band energies, 2 runs (6 atoms, bands at 4 k-points): 8 s (64 k-points) and 11 s (135 k-points) on 4 vCPUs.", "Our DFT code, HSE06 single point (6 atoms, 135 k-points): 52 s on 16 vCPUs (AMD EPYC).", "Our DFT code, r²SCAN DFPT Γ-point phonons, permittivity and Born charges with their ground state (6 atoms, 144 k-points, 576-point k-mesh for the density and further k-points of its own for the field's response): 87 s on 16 vCPUs (AMD EPYC).", "pydefect, finite-size charge corrections, 41 runs: 2 to 4 s each on 4 vCPUs, summing to 1.7 min.", "Its runs, timed or not, include those on the perfect crystal, and any on an element, but not those behind its hull of competing phases."]}}